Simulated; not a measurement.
{"formula": "BaMg2CrN4", "space_group": "Pmn2_1", "property": "relaxed structure and formation energy", "method": {"name": "r²SCAN", "program": "dft", "known_error": "On compounds other than oxides and halides in our tests, it missed measured formation enthalpies by 0.06 eV per atom and volumes by 1.6% on average. Its competing phases and elements may have used any of our builds. Put on one zero, their energies agreed within 0.13 meV per atom in nine of ten, but about one magnetic run in fifty ended in another state."}, "notes": ["A learned potential took the relaxation's first steps, and DFT finished it. No distortion of lower symmetry was looked for, except any that an order of spins or orbitals brings, so the crystal may be unstable against one.", "The hull is built from a list of measured and predicted phases of these elements, in the same method. Most of those were relaxed by a learned potential and then loosely by DFT, which in a few left the potential's cell as it was.", "In our tests the cohesive energies of 22 transition metals missed by 0.4 eV per atom on average, and a compound carries its elements' errors in proportion.", "A label such as N1 counts that element's sites, in the structure's order.", "Our list of phases has no other structure of this formula, so none was compared.", "The gap in r²SCAN is typically 20 to 30% too narrow, by our tests."], "structure": {"cell": {"a": 7.385, "b": 5.556, "c": 5.558}, "sites": [["Ba", "2a", 0, 0.1604, 0], ["Mg", "4b", 0.241, 0.3357, 0.4945], ["Cr", "2a", 0, 0.7916, 0.4911], ["N", "2a", 0, 0.1101, 0.5072], ["N", "2a", 0, 0.7151, 0.1853], ["N", "4b", 0.1855, 0.6714, 0.6355]], "relaxed_in": "r²SCAN", "before_relaxation": {"source": "a calculated one from the Alexandria database", "space_group": "Pmn2_1", "cell": {"a": 7.425, "b": 5.641, "c": 5.616}, "sites": [["Ba", "2a", 0, 0.155, 0], ["Mg", "4b", 0.2403, 0.3383, 0.4933], ["Cr", "2a", 0, 0.7921, 0.4901], ["N", "2a", 0, 0.11, 0.507], ["N", "2a", 0, 0.7143, 0.1843], ["N", "4b", 0.1861, 0.6718, 0.6349]]}}, "values": {"formation_energy_eV_per_atom": -0.856, "energy_above_hull_meV_per_atom": 74, "cohesive_energy_eV_per_atom": 4.37, "band_gap_eV": 1.74, "gap_is_direct": false, "least_direct_gap_eV": 1.79, "density_g_per_cm3": 4.28, "volume_Å3_per_atom": 14.25, "magnetic_order": "none", "dimensions_of_bonding": 3, "is_polar": true, "nearest_neighbours_Å": {"Cr–N": 1.72, "Mg–N": 2.06, "Ba–N": 2.61}, "neighbours": {"Ba": "6 N (5 at 2.61 to 2.83 and 1 at 3.25 Å) [4 more N at 3.66 to 3.75 Å]", "Mg": "4 N at 2.06 to 2.21 Å [MgN₄ tetrahedron, angles 96 to 128°]", "Cr": "4 N (2 at 1.72, 1 at 1.75 and 1 at 1.77 Å) [CrN₄ tetrahedron]", "N1": "1 Cr at 1.77 Å, 2 Mg at 2.18 Å and 2 Ba at 2.75 and 2.83 Å", "N2": "1 Cr at 1.75 Å, 2 Mg at 2.21 Å and 2 Ba at 2.68 and 3.25 Å", "N3": "1 Cr at 1.72 Å, 2 Mg at 2.06 and 2.07 Å and 1 Ba at 2.61 Å"}, "shortest_distances_of_other_pairs_Å": {"Mg–Cr": 3.1, "Mg–Mg": 3.33, "Ba–Mg": 3.36, "Ba–Cr": 3.41}, "lowest_mixture_of_other_formulas": [{"formula": "Mg3CrN4", "space_group": "Pmn2_1", "share_of_atoms": 0.667, "formation_energy_eV_per_atom": -0.878, "structure_is_from": "Alexandria"}, {"formula": "Ba3CrN4", "space_group": "Pbca", "share_of_atoms": 0.333, "formation_energy_eV_per_atom": -1.035, "structure_is_by_analogy": true}], "energy_above_that_mixture_meV_per_atom": 74}, "notes_on_the_results": {"notes": ["Through its 6 N, Ba shares edges with 4 Mg and 1 Cr, and corners with 4 Ba (Ba–N–Ba 139 to 169°), 4 Mg and 4 Cr. Through its 4 N, Mg shares edges with 2 Ba, and corners with 2 Ba, 4 Mg (Mg–N–Mg 107 to 120°) and 4 Cr. Through its 4 N, Cr shares an edge with 1 Ba, and corners with 4 Ba and 8 Mg.", "The formation energy is relative to bcc Ba, hcp Mg, antiferromagnetic bcc Cr and N₂ molecules.", "No moments survive from a start with parallel spins.", "The band gap is indirect, from the zone-boundary point k = (0, 0.5, 0) to the zone-boundary point k = (0.5, 0.5, 0.5). The least direct gap lies at the zone-boundary point k = (0, 0.5, 0). Here k is in the reciprocal axes of the conventional cell."]}, "run_times": {"relaxation_and_ground_state": ["The learned potential PET-OMat, first guess at the structure, which DFT may not use (16 atoms): 10 s on 4 vCPUs (AMD EPYC).", "r²SCAN single point, 2 runs (16 atoms): 19 s (200 k-points) and 20 s (36 k-points, spin-polarised) on 4 vCPUs (AMD EPYC).", "r²SCAN relaxation (16 atoms, 36 k-points, 5 steps): 19 s on 4 vCPUs (AMD EPYC).", "r²SCAN single point with band energies (16 atoms, 36 k-points, bands at 72 k-points): 9 s on 16 vCPUs (AMD EPYC).", "r²SCAN single point with band energies (16 atoms, 36 k-points, bands at 21 k-points): 15 s on 4 vCPUs (AMD EPYC).", "Together these used 7.9 vCPU-minutes."]}}